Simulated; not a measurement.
{"formula": "CaPdZnGa2", "space_group": "I-4m2", "property": "electric field gradients and quadrupole couplings", "method": {"name": "r²SCAN", "program": "dft", "known_error": "In our tests on 74 crystals, 83 quadrupole couplings of various elements lay typically 10% from the measured ones, and within 25% four times in five, though small ones can be far off."}, "notes": ["The gradients are for atoms at rest. Vzz is the tensor's principal value of largest size. A coupling is the size of eQVzz/h, for the isotope's tabulated quadrupole moment Q (Stone, IAEA, INDC(NDS)-0833, 2021)."], "caution": "Some of these results are doubtful; see the notes after them.", "values": {"sites": {"Ca": {"Vzz_1e21_V_per_m2": 0.05, "asymmetry": 0.0, "isotope": "43Ca", "quadrupole_coupling_size_MHz": 0.049, "highest_NQR_line_MHz": 0.011}, "Pd": {"Vzz_1e21_V_per_m2": null}, "Zn": {"Vzz_1e21_V_per_m2": 0.29, "asymmetry": 0.0, "isotope": "67Zn", "quadrupole_coupling_size_MHz": 0.852, "highest_NQR_line_MHz": 0.256}, "Ga": {"Vzz_1e21_V_per_m2": -1.78, "asymmetry": 0.63, "Vzz_axis": "at right angles to c", "isotope": "69Ga", "quadrupole_coupling_size_MHz": 7.38, "highest_NQR_line_MHz": 3.92}}}, "structure": {"cell": {"a": 4.24, "c": 10.481}, "sites": [["Ca", "2a", 0, 0, 0], ["Pd", "2c", 0, 0.5, 0.25], ["Zn", "2d", 0, 0.5, 0.75], ["Ga", "4e", 0, 0, 0.3797]], "relaxed_in": "r²SCAN", "starting_structure": "a calculated one from the Alexandria database"}, "ground_state": {"method": "r²SCAN", "program": "dft", "energy_above_hull_meV_per_atom": 42, "magnetic_order": "none"}, "notes_on_the_results": {"notes": ["In 10²¹ V/m², Vzz comes out as +0.02 (asymmetry 0.00) at Pd. That isn't given as a value, since it changes much with the k-points.", "By Löwdin's projections, Ga's p orbital along the axis of Vzz holds 0.88 electrons, and the two across it 0.90 each on average. These counts move charge from anions to cations, so they compare only between sites with like neighbours, and to about 0.03 electron. In our tests an imbalance of under 0.2 electron followed the gradient poorly.", "At Ca and Zn, a coarser mesh of k-points may change the gradient by up to a quarter, or by 0.04 × 10²¹ V/m² where it is small."]}, "run_times": {"this_property": ["r²SCAN single point with electric field gradients, 2 runs (5 atoms): 22 s (1,944 k-points) and 40 s (4,608 k-points) on 4 vCPUs (AMD EPYC).", "r²SCAN single point (5 atoms, 972 k-points): 15 s on 4 vCPUs (AMD EPYC).", "Together these used 5.1 vCPU-minutes."]}}